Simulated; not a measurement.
{"formula": "Li5ReO6", "space_group": "C2/m", "property": "point defect", "of": {"defect": "N on O's site", "site": ["O", "4i", 0.2717, 0, 0.7266]}, "method": {"name": "HSE06 supercell at one k-point, with the atoms held where r²SCAN left them after a search in PBEsol, and corrected for its size", "program": "VASP 6.6.1, with our DFT code for the band gap and the permittivities, and pydefect 0.10.1 for the correction"}, "notes": ["Each charge's spin was chosen at a k-point that splits degenerate levels, and in PBEsol unless another came close there, so a higher one may be the true one. Only the nearest neighbours are listed, so longer bonds may be left out.", "The remaining notes are on the crystal's structure and ground state.", "The gap in r²SCAN is typically 20 to 30% too narrow, by our tests."], "caution": "Some of these results are doubtful; see the notes after them.", "structure": {"cell": {"a": 5.029, "b": 8.676, "c": 4.997, "beta": 110.03}, "sites": [["Li", "2a", 0, 0, 0], ["Li", "4g", 0, 0.3233, 0], ["Li", "4h", 0, 0.1663, 0.5], ["Re", "2d", 0, 0.5, 0.5], ["O", "4i", 0.2717, 0, 0.7266], ["O", "8j", 0.2304, 0.3468, 0.734]], "relaxed_in": "r²SCAN", "starting_structure": "a measured one from the Crystallography Open Database"}, "values": {"host_band_gap_eV": 3.6, "stable_charges": null, "transition_levels": [{"charges": "+3/+2", "above_valence_band_eV": 1.9, "below_conduction_band_eV": 1.7}, {"charges": "+2/-1", "above_valence_band_eV": null, "below_conduction_band_eV": null}]}, "ground_state": {"method": "r²SCAN", "program": "our DFT code", "energy_above_hull_meV_per_atom": 0, "magnetic_order": "none"}, "notes_on_the_results": {"notes": ["Charges from +3 to −1 were calculated, in a supercell of 96 atoms whose images lie 10.0 Å apart. There, at one mean-value k-point, away from Γ, VASP relaxed 21 defect structures with PBEsol, and then, with r²SCAN, the best at each charge that the defect held. A relaxation stops, often at its first step in the second functional, once it is predicted to gain under 4 meV more in the first or 8 meV in the second, and that gain is counted. One that runs out of steps may have up to 50 meV left. The size correction (after Kumagai and Oba) uses a static permittivity of 18 to 25 by axis. Of two sites it is on the one that is lowest at a charge of −1, by 0.02 eV in PBEsol. Its other charges were started only there, and on another site its levels may differ.", "VASP then ran HSE06 on five of the defect's structures and on the perfect cell, with the atoms held. Those are the states that were stable in r²SCAN or might become so, and the hybrid hasn't tested any other charge. The valence-band top is the perfect cell's highest level, moved by r²SCAN's step from its k-point to the true top, and the gap of 3.6 eV is HSE06's by our DFT code. These values leave out spin–orbit coupling, which narrows the ground state's gap by 0.08 eV.", "The study in r²SCAN has these doubts. The closed shell at a charge of +1 came out unstable beside a stable open one, from whose structure it wasn't started. So a lower form or spin of it may have been missed, and its energy and levels aren't settled. That charge may be the lowest in mid-gap, so the energy there isn't settled. The hybrid ran only on its structures, so a level beside a charge of +1 isn't settled here either.", "As the Fermi level rises through the gap, the defect's charge seems to go from +3 to +2, then −1. (+3/+2) lies 1.90 eV above the valence-band top and 1.70 eV below the conduction-band bottom. (+2/−1) isn't settled, and came out 1.98 eV above the valence-band top and 1.61 eV below the conduction-band bottom. It takes more than one electron at once (negative U), and there the charge +1 lies 0.04 eV higher and 0 lies 0.30 eV higher.", "Counting from the valence-band top, the study from r²SCAN's energies, in the same gap, has (+3/+2) at 1.78 eV; (+2/−1) at 1.93 eV. Not all of that study's levels are settled.", "At a charge of −1, it has 1 Re at 1.75 Å and 5 Li at 2.10 to 2.16 Å, where O had 1 Re at 1.87 Å and 5 Li at 2.04 to 2.24 Å. At a charge of +2, with one unpaired electron and 77% of the atoms' spin on one N and one O, it has 1 O at 1.34 Å and 2 Li at 2.08 Å, where O had 1 Re at 1.87 Å and 5 Li at 2.04 to 2.24 Å (of which 3 Li are now 2.44 to 2.65 Å away and 1 Re is now 2.17 Å away), and lies 0.7 Å off the site, and one O atom has moved 0.9 Å towards the defect's site. At a charge of +3, with two unpaired electrons and 88% of the atoms' spin on one N and one O, it has 1 O at 1.27 Å and 2 Li at 2.07 Å, where O had 1 Re at 1.87 Å and 5 Li at 2.04 to 2.24 Å (of which 3 Li are now 2.55 to 2.75 Å away and 1 Re is now 2.44 Å away), and lies 0.8 Å off the site, and one O atom has moved 0.8 Å towards the defect's site.", "At a charge of 0, HSE06 leaves a force of 1.1 eV/Å, net of any in the perfect cell, on an atom of a localised state that misses being stable by 0.30 eV, so that state might gain up to some tenths of an eV by relaxing.", "HSE06 often makes so wide a gap too narrow, by a few tenths of an eV or, in the widest, by over 2 eV, so levels may lie further from one edge or both than is given, and one just inside the true gap may be missed."], "on_the_method": {"known_error": "Only two deep acceptors' levels were checked, which were 0.06 and 0.13 eV deeper than measured."}}, "run_times": {"this_property": ["Our DFT code, r²SCAN single point (12 atoms, 100 k-points): 5 s on 4 vCPUs (AMD EPYC).", "Our DFT code, HSE06 single point with band energies (12 atoms, 100 k-points, bands at 6 k-points): 57 s on 16 vCPUs (Intel Xeon).", "Our DFT code, r²SCAN single point with band energies (12 atoms, 6×6×6 k-mesh, bands at 4 k-points): 5 s on 4 vCPUs (AMD EPYC).", "Our DFT code, r²SCAN DFPT Γ-point phonons, permittivity and Born charges with their ground state (12 atoms, 135 k-points, further k-points of its own for the field's response): 17 s on 16 vCPUs (AMD EPYC).", "pydefect, finite-size charge corrections, 27 runs: 2 to 3 s each on 4 vCPUs, summing to 68 s.", "Its runs, timed or not, include those on the perfect crystal, and the semilocal search for the defect's structures."]}}